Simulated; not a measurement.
{"formula": "Ba3Cr2O8", "space_group": "Cc", "property": "effective masses", "method": {"name": "r²SCAN+U without spin–orbit coupling or phonons, as the bare bands' conductivity masses, averaged over each edge's carriers at 300 K", "program": "The DFT code and BoltzTraP2 26.3.1"}, "notes": ["A carrier's mass is the harmonic mean over directions.", "The distance to the next band is the least at one k-point, among the states within 0.1 eV of the edge.", "A density-of-states mass is that of one band with both spins which would hold as many carriers.", "The moments are held in their order, which a real crystal may have lost at 300 K. Another order, even of nearly the same energy, can halve or double a heavy mass.", "These masses can depend strongly on the U, and with the same U two codes differed by a quarter in one of our tests. Real carriers in such a crystal may hop as small polarons, which are left out.", "Coordinates of k are in the reciprocal axes of the conventional cell.", "The remaining notes are on the crystal's structure and ground state.", "r²SCAN+U can choose the wrong magnetic order, or give one to a crystal that really has none."], "caution": "Some of these results are doubtful; see the notes after them.", "values": {"electron_mass_mₑ": 26, "electron_masses_by_direction_mₑ": {"along b": 19, "at 8° from a": 27, "at 8° from the normal to the ab plane": 42}, "electron_density_of_states_mass_mₑ": 15, "effective_density_of_conduction_states_at_300_K_per_cm3": 1.5e+21, "conduction_bottom_at": "near k = (0.25, 0.41, −0.03)", "distance_to_the_next_conduction_band_of_its_spin_eV": 0.0, "distance_to_the_conduction_bottom_of_the_other_spin_eV": 0.8, "hole_mass_mₑ": 9.5, "hole_masses_by_direction_mₑ": {"along b": 6.5, "along a": 8.0, "normal to the ab plane": 27}, "hole_density_of_states_mass_mₑ": 4.7, "effective_density_of_valence_states_at_300_K_per_cm3": 2.5e+20, "valence_top_at": "zone-boundary point k = (1, 0, 0)", "distance_to_the_next_valence_band_of_its_spin_eV": 0.0, "distance_to_the_valence_top_of_the_other_spin_eV": 2.42}, "structure": {"cell": {"a": 9.961, "b": 5.748, "c": 14.628, "beta": 103.05}, "sites": [["Ba", "4a", 0, 0.238, 0], ["Ba", "4a", 0.0916, 0.2512, 0.3088], ["Ba", "4a", 0.3861, 0.2512, 0.1911], ["Cr", "4a", 0.1922, 0.2483, 0.6102], ["Cr", "4a", 0.2854, 0.2507, 0.8897], ["O", "4a", 0.1112, 0.2495, 0.8461], ["O", "4a", 0.1285, 0.4928, 0.651], ["O", "4a", 0.1287, 0.0078, 0.6546], ["O", "4a", 0.138, 0.2288, 0.4929], ["O", "4a", 0.3084, 0.2674, 0.0071], ["O", "4a", 0.3548, 0.4875, 0.8473], ["O", "4a", 0.3555, 0.0099, 0.8516], ["O", "4a", 0.3666, 0.2523, 0.6494]], "relaxed_in": "r²SCAN+U (U = 1 eV on Cr)", "starting_structure": "a calculated one from the Materials Project"}, "ground_state": {"method": "r²SCAN+U", "program": "dft", "energy_above_hull_meV_per_atom": 0, "magnetic_order": "ferromagnetic"}, "notes_on_the_results": {"notes": ["The conduction band comes within 0.02 eV of its bottom at the zone-boundary point k = (1, 0, 0) too.", "The gap of these bands, 0.56 eV, is well under HSE06's, 2.30, but HSE06 can overstate the gaps of such compounds, so either may be the nearer.", "The real crystal may be a metal, without these band edges.", "The remaining notes are on the crystal's structure and ground state.", "The crystal's relaxation began in space group P1 with 26 atoms in the primitive cell, and ended within 0.03 Å of the higher symmetry of space group Cc.", "In our tests on oxides of tetravalent or pentavalent Cr, so narrow a gap in r²SCAN with a U was typically a quarter of HSE06's. So it may be several times too narrow, though the only one that we could set against measurement was too wide."], "on_the_method": {"known_error": "We have no test on magnets or on bands as narrow as its electrons' and holes', whose masses depend strongly on the functional and the U, and whose real carriers often hop as small polarons."}}, "run_times": {"this_property": ["r²SCAN+U single point with band energies, 6 runs (26 atoms, 112 k-points, spin-polarised): from 67 s (bands at 1 k-point) to 3.9 min (bands at 320 k-points) on 16 vCPUs (AMD EPYC), summing to 14 min.", "BoltzTraP2, band interpolation and Boltzmann transport (26 atoms, 8 bands, 355 irreducible k-points): 6 s on 4 vCPUs (AMD EPYC).", "Together these used 3.6 vCPU-hours."]}}